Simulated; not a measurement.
{"formula": "Rb3Cu2F6", "space_group": "I4/mmm", "property": "band gap", "method": {"name": "HSE06, without phonons or spin–orbit coupling", "program": "dft", "known_error": "In our tests HSE06 and r²SCAN disagreed on which magnets are half-metals, as on Co₂MnSi and Co₂FeSi, and we have no test of one spin's gap against measurement."}, "notes": ["HSE06 exaggerates a metal's splitting of the spins, and can make a half-metal of one that really has no such gap, or no moments.", "The calculation keeps the crystal's symmetry, so it could miss a gap that needs orbitals or charges to order, or atoms to pair.", "The remaining notes are on the crystal's structure and ground state.", "Without a U, r²SCAN can turn an insulating oxide or halide with moments into a metal.", "r²SCAN can give a metal moments that are too large, or that the real one lacks, and can choose the wrong order."], "caution": "The crystal's structure or ground state is in some doubt; see the notes after the results.", "structure": {"cell": {"a": 4.027, "c": 22.71}, "sites": [["Rb", "2a", 0, 0, 0], ["Rb", "4e", 0, 0, 0.1848], ["Cu", "4e", 0, 0, 0.4015], ["F", "4e", 0, 0, 0.3086], ["F", "8g", 0, 0.5, 0.0871]], "relaxed_in": "r²SCAN", "starting_structure": "a calculated one from the Alexandria database"}, "values": {"band_gap_eV": 0.0, "gap_of_one_spin_eV": 3.91, "sizes_of_the_largest_moments_within_atomic_spheres_μB": {"Cu": 0.43}}, "ground_state": {"method": "r²SCAN", "program": "dft", "energy_above_hull_meV_per_atom": 87, "band_gap_eV": 0.0, "magnetic_order": "ferromagnetic", "kind_of_order_is_decided_in_this_method": false}, "notes_on_the_results": {"notes": ["It is a half-metal in HSE06: the majority spin has a gap of 3.91 eV, with the Fermi level about 2.2 eV above the gap's lower edge.", "In r²SCAN it is a half-metal too.", "The remaining notes are on the crystal's structure and ground state.", "The magnetic order is undecided, since the lowest states are too close to rank with confidence.", "The Cu ions lie on a symmetry axis and, by a rough count from the net moment, may have their d level partly filled, and no run started from a Jahn–Teller distortion that alternates from ion to ion. So r²SCAN could have missed a gap that needs such a distortion, or an order of the orbitals or charges."]}, "run_times": {"this_property": ["HSE06 single point with band energies (11 atoms, 147 k-points, bands at 6 k-points, spin-polarised): 52 s on 16 vCPUs (Intel Xeon).", "HSE06 single point with band energies (11 atoms, 147 k-points, bands at 6 k-points, spin-polarised): 88 s on 32 vCPUs (Intel Xeon).", "PBEsol+U single point, 2 runs (11 atoms, 25 k-points, spin-polarised): 8 to 10 s each on 4 vCPUs (Intel Xeon).", "PBEsol+U search for the lowest filling of the orbitals (11 atoms, 25 k-points, spin-polarised, light settings): 7 s on 4 vCPUs (Intel Xeon).", "Together these used 62 vCPU-minutes."]}}